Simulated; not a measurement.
{"formula": "Sr2MgReO6", "space_group": "C2/m", "property": "magnetic moments under pressure", "method": {"name": "r²SCAN, from cells of slightly less and more volume with the shape and atoms relaxed, at 0 K", "program": "dft", "known_error": "In our tests of r²SCAN on three strongly magnetic metals, the net moment's fall with pressure was within 12% of the measured one in two of them, but three times too small in YFe₂, and in 29 crystals whose d ln m/d ln V was 1 or more, another meta-GGA found no magnetic order in half, and typically differed by a factor of two in the rest."}, "notes": ["The values leave out spin–orbit coupling.", "The remaining notes are on the crystal's structure and ground state.", "Without a U, r²SCAN can turn an insulating oxide or halide with moments into a metal.", "The magnetic orders were compared without spin–orbit coupling, which is strong on Re, and can change which is lowest.", "r²SCAN can give a metal moments that are too large, or that the real one lacks, and can choose the wrong order."], "caution": "Some of these results are doubtful; see the notes after them.", "values": {"log_moment_slope_with_log_volume": 0.07, "hydrostatic_bulk_modulus_GPa": 146}, "structure": {"cell": {"a": 9.651, "b": 5.559, "c": 5.601, "beta": 125.41}, "sites": [["Sr", "4i", 0.2499, 0, 0.749], ["Mg", "2a", 0, 0, 0], ["Re", "2d", 0, 0.5, 0.5], ["O", "4i", 0.2586, 0, 0.2182], ["O", "8j", 0.0206, 0.2582, 0.2795]], "relaxed_in": "r²SCAN", "starting_structure": "a measured one from the Crystallography Open Database"}, "ground_state": {"method": "r²SCAN", "program": "dft", "energy_above_hull_meV_per_atom": 0, "magnetic_order": "ferromagnetic"}, "notes_on_the_results": {"notes": ["With 2% less and more volume (steps of 0.02 in ln V), and the shape and atoms relaxed, in the same magnetic order, the pressure changes by +3.05 and −2.78 GPa, which is a bulk modulus of 146 GPa. Each 1% of volume changes a by 0.34%, b by 0.33% and c by 0.31%, and the angles too.", "The integral of the spin density's size, which is 0.11 μB per atom, changes by −0.14% when squeezed and by +0.14% when stretched, so d ln m/d ln V is 0.07. The net moment doesn't change.", "Its elastic constants didn't settle whether the structure is mechanically stable, and these results are for it with its symmetry kept.", "The remaining notes are on the crystal's structure and ground state.", "The crystal's relaxation began in space group I4/mmm with 10 atoms in the primitive cell, and didn't keep that symmetry.", "The ground state's Fermi level lies about 0.5 eV above a gap of about 1.9 eV, with 1 electron between them for every 10 atoms."]}, "run_times": {"this_property": ["r²SCAN relaxation in a fixed cell, 9 runs (40 atoms, 189 k-points, spin-polarised): from 2.2 min (3 steps) to 12 min (4 steps) on 16 vCPUs (AMD EPYC), summing to 34 min."]}}